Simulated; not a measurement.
{"formula": "TaPt6Sn", "space_group": "P4/mmm", "property": "relaxed structure and formation energy", "method": {"name": "r²SCAN", "program": "our DFT code", "known_error": "On alloys and other crystals with few anions or none in our tests, it missed measured formation enthalpies by 0.05 eV per atom and volumes by 1.5% on average. Its competing phases and elements may have used any of our builds. Put on one zero, their energies agreed within 0.13 meV per atom in nine of ten, but about one magnetic run in fifty ended in another state."}, "notes": ["A learned potential took the relaxation's first steps, and DFT finished it. No distortion of lower symmetry was looked for, except any that an order of spins or orbitals brings, so the crystal may be unstable against one.", "The values with spin–orbit coupling rest on a further run, with no atom moved. All the others leave it out. In our tests on six compounds, our DFT code and VASP differed by 0.01 eV per atom on average in the coupling's effect on the formation energy.", "The hull is built from a list of measured and predicted phases of these elements, in the same method. Most of those were relaxed by a learned potential and then loosely by DFT, which in a few left the potential's cell as it was.", "In our tests the cohesive energies of 22 transition metals missed by 0.4 eV per atom on average, and a compound carries its elements' errors in proportion.", "The states at the Fermi level are averaged over about 0.1 eV.", "A label such as Pt1 counts that element's sites, in the structure's order.", "The formation energy is relative to bcc Ta, fcc Pt and grey Sn.", "Our list of phases has no other structure of this formula, so none was compared.", "r²SCAN puts grey tin, the reference for Sn, about 0.1 eV per atom too far below white tin, the metal (against the real difference in Mehl et al., arXiv:2010.07168). So a metal's formation energy can be about 0.1 eV too high for each Sn atom, as our fit to measured intermetallics also finds, with a wide scatter. That changes its energy above the hull only where elemental Sn is a competing phase."], "structure": {"cell": {"a": 3.994, "c": 8.043}, "sites": [["Ta", "1a", 0, 0, 0], ["Pt", "1c", 0.5, 0.5, 0], ["Pt", "1d", 0.5, 0.5, 0.5], ["Pt", "4i", 0, 0.5, 0.2371], ["Sn", "1b", 0, 0, 0.5]], "relaxed_in": "r²SCAN", "before_relaxation": {"source": "a calculated one from the Alexandria database", "space_group": "P4/mmm", "cell": {"a": 4.022, "c": 8.116}, "sites": [["Ta", "1a", 0, 0, 0], ["Pt", "1c", 0.5, 0.5, 0], ["Pt", "1d", 0.5, 0.5, 0.5], ["Pt", "4i", 0, 0.5, 0.2369], ["Sn", "1b", 0, 0, 0.5]]}}, "values": {"formation_energy_eV_per_atom": -0.554, "energy_above_hull_meV_per_atom": 29, "cohesive_energy_eV_per_atom": 6.22, "band_gap_eV": 0.0, "states_at_fermi_level_per_eV_per_atom": 0.47, "unenhanced_sommerfeld_coefficient_mJ_per_K2_per_mol_of_atoms": 1.11, "density_g_per_cm3": 19.03, "volume_Å3_per_atom": 16.03, "magnetic_order": "none", "formation_energy_with_spin_orbit_eV_per_atom": -0.525, "band_gap_with_spin_orbit_eV": 0.0, "states_at_fermi_level_with_spin_orbit_per_eV_per_atom": 0.52, "dimensions_of_bonding": 3, "is_polar": false, "nearest_neighbours_Å": {"Pt–Pt": 2.76, "Ta–Pt": 2.76, "Pt–Sn": 2.82}, "neighbours": {"Ta": "12 Pt (8 at 2.76 and 4 at 2.82 Å) [cuboctahedron]", "Pt1": "8 Pt at 2.76 Å and 4 Ta at 2.82 Å [cuboctahedron]", "Pt2": "4 Sn at 2.82 Å and 8 Pt at 2.91 Å [cuboctahedron]", "Pt3": "2 Ta at 2.76 Å, 8 Pt (2 at 2.76, 4 at 2.82 and 2 at 2.91 Å) and 2 Sn at 2.91 Å [cuboctahedron]", "Sn": "12 Pt (4 at 2.82 and 8 at 2.91 Å) [cuboctahedron]"}, "shortest_distances_of_other_pairs_Å": {"Ta–Ta": 3.99, "Sn–Sn": 3.99}, "lowest_mixture_of_other_formulas": [{"formula": "TaPt8", "space_group": "I4/mmm", "share_of_atoms": 0.45, "formation_energy_eV_per_atom": -0.445, "structure_is_by_analogy": true}, {"formula": "TaPt3", "space_group": "P2_1/m", "share_of_atoms": 0.3, "formation_energy_eV_per_atom": -0.769, "structure_is_from": "the Materials Project"}, {"formula": "PtSn", "space_group": "P6_3/mmc", "share_of_atoms": 0.25, "formation_energy_eV_per_atom": -0.607, "structure_is_from": "the Materials Project"}], "energy_above_that_mixture_meV_per_atom": 29}, "notes_on_the_results": {"notes": ["No lower state came from starting with parallel or opposed spins."]}, "run_times": {"relaxation_and_ground_state": ["The learned potential PET-MAD, first guess at the structure, which DFT may not use (8 atoms): 13 s on 4 vCPUs (Intel Xeon).", "Our DFT code, r²SCAN single point, 10 runs: from 4 s (8 atoms, 294 k-points, light settings) to 19 s (8 atoms, 648 k-points) on 4 vCPUs, summing to 96 s.", "Our DFT code, r²SCAN single point, 2 runs (16 atoms, spin-polarised, light settings): 11 s (150 k-points) and 14 s (196 k-points) on 16 vCPUs (AMD EPYC).", "Our DFT code, r²SCAN relaxation (8 atoms, 294 k-points, 4 steps): 7 s on 4 vCPUs (AMD EPYC).", "Our DFT code, r²SCAN single point with band energies (8 atoms, 384 k-points, bands at 164 k-points): 10 s on 4 vCPUs (AMD EPYC).", "Our DFT code, r²SCAN single point with density of states (8 atoms, 144 k-points, 1,152-point k-mesh for the density of states): 17 s on 4 vCPUs (Intel Xeon).", "Our DFT code, r²SCAN+SOC single point with density of states (8 atoms, 144 k-points, 1,152-point k-mesh for the density of states): 14 s on 16 vCPUs (AMD EPYC).", "Together these used 20 vCPU-minutes."]}}